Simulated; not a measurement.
{"series": "Knocking Al, kicked with one shared ligand, off bare Al(110), along the normal, after a modification (12 in the cell, or 13.3 per nm²)", "what_changes": "the modifier, and with it the site", "about": "These values are gathered from the members' own records, and the series may have further members that aren't given here. A pair of members is compared in the methods that have both. The methods disagree on it if two put it in opposite orders, each by more than any stated margin, and it's otherwise too close to tell if one is within that margin. Signs are counted likewise. A percentage is null where the mean size is within the margin. Agreement between methods doesn't show that they're right.", "quantities": [{"quantity": "the least kick that takes it off, in eV", "methods_and_checks": ["Molecular dynamics in r²SCAN in VASP, on few k-points, with each threshold found to within 3%. Where surfaces are compared, each has one site, chosen for its few bonds to the host, and beside a foreign atom if any is. It needn't be the easiest site. A group's atoms all get the same velocity, and the threshold for a recoil of just one of them could be quite different. A sample was searched again in other functionals. Three thresholds in r²SCAN were checked against electron-beam damage. A threshold's largest part is the energy to free an atom, which was checked by 24 elements' cohesive energies, without zero-point or spin–orbit terms. In r²SCAN those are a mean of 0.36 eV (6%) off, and the differences between elements 0.51 eV (25%), of which 94% have the right sign. The three thresholds meet the marks that were set beforehand, but those differences miss theirs, of 20%, so a comparison between elemental solids is rough."], "members": [{"member": "added Br: AlBr from atom 59, with 7 bonds to Al", "note": "Al₃Br₇ leaves. A weaker kick tears the group apart, so this doesn't show how strongly its leading atom is held. Its own record lists doubts.", "r²SCAN": 9.82}, {"member": "added Cl: AlCl from atom 65, with 7 bonds to Al", "note": "Al₄Cl₁₀ leaves. Its own record lists doubts.", "r²SCAN": 5.88}, {"member": "added F: AlF from atom 63, with 7 bonds to Al and F", "r²SCAN": 12.0}]}, {"quantity": "the frozen removal energy, in eV", "methods_and_checks": ["In VASP, on few k-points. The energy to take the kicked atoms far away with every atom frozen, theirs and the slab's, as single points on the r²SCAN structure. The slab and the free atoms are each neutral, and each the lowest that a few starting spins led to. The other methods start from r²SCAN's electronic states, and only rVV10 has long-range dispersion. Nothing relaxes, so it's more than a desorption energy. It can't be measured."], "members": [{"member": "added Br: AlBr from atom 59, with 7 bonds to Al", "note": "Its own record lists doubts.", "r²SCAN": 4.15, "r²SCAN+rVV10": 4.57, "PBEsol": 4.17, "RPBE": 3.02}, {"member": "added Cl: AlCl from atom 65, with 7 bonds to Al", "note": "Its own record lists doubts.", "r²SCAN": 4.1, "r²SCAN+rVV10": 4.39, "PBEsol": 4.02, "RPBE": 3.04}, {"member": "added F: AlF from atom 63, with 7 bonds to Al and F", "r²SCAN": 8.13, "r²SCAN+rVV10": 8.37, "PBEsol": 7.54, "RPBE": 6.0}], "agreement": {"margin": 0.1, "all methods": {"on_each_member's_sign": {"agree": 3, "disagree": 0}, "on_each_pair's_order": {"agree": 2, "disagree": 0, "too_close_to_tell": 1}}, "r²SCAN+rVV10 against r²SCAN": {"on_each_member's_sign": {"agree": 3, "disagree": 0}, "on_each_pair's_order": {"agree": 2, "disagree": 0, "too_close_to_tell": 1}, "mean_difference": 0.317, "mean_absolute_difference_as_percent_of_the_mean_size": 5.8, "mean_absolute_difference_in_changes_between_members_as_percent_of_their_mean_size": 4.5}, "PBEsol against r²SCAN": {"on_each_member's_sign": {"agree": 3, "disagree": 0}, "on_each_pair's_order": {"agree": 2, "disagree": 0, "too_close_to_tell": 1}, "mean_difference": -0.217, "mean_absolute_difference_as_percent_of_the_mean_size": 4.2, "mean_absolute_difference_in_changes_between_members_as_percent_of_their_mean_size": 15.1}, "RPBE against r²SCAN": {"on_each_member's_sign": {"agree": 3, "disagree": 0}, "on_each_pair's_order": {"agree": 2, "disagree": 0, "too_close_to_tell": 1}, "mean_difference": -1.44, "mean_absolute_difference_as_percent_of_the_mean_size": 26.4, "mean_absolute_difference_in_changes_between_members_as_percent_of_their_mean_size": 26.6}}}]}